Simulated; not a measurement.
{"formula": "CoAuSe2", "space_group": "R-3m", "property": "electric field gradients and quadrupole couplings", "method": {"name": "r²SCAN", "program": "dft", "known_error": "These runs use's own PAW data, which differ from the ground state's."}, "notes": ["The gradients are for atoms at rest. Vzz is the tensor's principal value of largest size. A coupling is the size of eQVzz/h, for the isotope's tabulated quadrupole moment Q (Stone, IAEA, INDC(NDS)-0833, 2021).", "Spin–orbit coupling is left out, which can move the gradients at and beside Au. In our tests it moved some heavy elements' by next to nothing, and Bi's in Bi₂Se₃ by over half."], "caution": "Some of these results are doubtful; see the notes after them.", "values": {"sites": {"Co": {"Vzz_1e21_V_per_m2": 4.23, "asymmetry": 0.0, "isotope": "59Co", "quadrupole_coupling_size_MHz": 42.9, "highest_NQR_line_MHz": 9.2}, "Au": {"Vzz_1e21_V_per_m2": -40.4, "asymmetry": 0.0, "Vzz_axis": "along c (towards a neighbouring Se)", "isotope": "197Au", "quadrupole_coupling_size_MHz": 535, "highest_NQR_line_MHz": 267}, "Se": {"Vzz_1e21_V_per_m2": 10.0, "asymmetry": 0.0}}}, "structure": {"cell": {"a": 3.539, "c": 21.808}, "sites": [["Co", "3a", 0, 0, 0], ["Au", "3b", 0, 0, 0.5], ["Se", "6c", 0, 0, 0.3885]], "relaxed_in": "r²SCAN", "starting_structure": "a calculated one from the Alexandria database"}, "ground_state": {"method": "r²SCAN", "program": "dft", "energy_above_hull_meV_per_atom": 0, "magnetic_order": "none"}, "notes_on_the_results": {"notes": ["By Löwdin's projections in the DFT code, Au's d orbitals hold 9.71 electrons, and dxy + dx²−y² − (dxz + dyz)/2 − dz² is +0.21, with z along the axis of Vzz. These counts move charge from anions to cations, so they compare only between sites with like neighbours, and to about 0.03 electron. A positive imbalance makes Vzz more positive, but uneven p orbitals, which aren't counted, often outweigh it.", "The gradient at Au is less sure than the known error says. Those of linear gold(I) were 11 to 38% too small, and those of square-planar gold(III) up to 1.9 mm/s off, most of all where the measured one is near zero.", "At Co and Se, a coarser mesh of k-points may change the gradient by up to a quarter, or by 0.04 × 10²¹ V/m² where it is small.", "The remaining notes are on the crystal's structure and ground state.", "The crystal's relaxation began in space group C2/m with 8 atoms in the primitive cell, and ended within 0.03 Å of the higher symmetry of space group R-3m.", "The ground state's bands, in r²SCAN, touch or overlap only slightly, and that functional can close a real gap.", "Spin–orbit coupling takes the ground state's density of states at the Fermi level from 0.05 to 0.08 per eV per atom."]}, "run_times": {"this_property": ["r²SCAN single point with electric field gradients (4 atoms, 16,384 k-points): 47 s on 4 vCPUs (AMD EPYC).", "r²SCAN single point with electric field gradients on a coarser k-mesh as a check (4 atoms, 6,125 k-points): 36 s on 4 vCPUs (Intel Xeon).", "r²SCAN single point (4 atoms, 2,700 k-points): 43 s on 4 vCPUs (Intel Xeon).", "Together these used 8.4 vCPU-minutes."]}}